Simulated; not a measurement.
{"formula": "Al5C3N", "space_group": "P6_3mc", "property": "point defect", "of": {"defect": "C on Al's site", "site": ["Al", "2b", "1/3", "2/3", 0.0846]}, "method": {"name": "r²SCAN supercell at one k-point, searched from several starting structures in PBEsol, relaxed in VASP, given its energies by single points in our DFT code, corrected for its size, and set against HSE06's band edges", "program": "VASP 6.6.1 for the supercells' structures, with our DFT code for their energies, our DFT code for the band edges and the permittivity, and pydefect 0.10.1 for the correction", "known_error": "This sort of defect wasn't checked systematically, but donors' levels deeper than 0.1 eV were 0.4 eV from measured ones on average, and anion vacancies' 0.6 eV; formation energies were 0.5 eV off for Schottky and Frenkel pairs, nearly all in halides, and a like calculation of neutral oxygen vacancies was 0.8 eV off. All those tests but the oxygen vacancies' had VASP's energies for the supercells, and not our DFT code's. The cells weren't relaxed again in our DFT code, which would usually change the energies only slightly."}, "notes": ["Charges from +1 to −1 were calculated, in a supercell of 126 atoms whose images lie 8.7 Å apart. There, at one mean-value k-point, away from Γ, VASP relaxed ten defect structures with PBEsol, and then, with r²SCAN, the best at each charge that the defect held. A relaxation stops, often at its first step in the second functional, once it is predicted to gain under 4 meV more in the first or 8 meV in the second, and that gain is counted. One that runs out of steps may have up to 50 meV left. The size correction (after Kumagai and Oba) uses a static permittivity of 13.8 to 14.4 by axis. Of three sites it is on the one that is lowest at a charge of +1, by 2.87 and 3.25 eV in PBEsol. Its other charges were started only there, and on another site its levels may differ. Of the five sites that Al has, only three were calculated.", "Aligned by the mean electrostatic potential, HSE06's valence-band top lies 0.52 eV below r²SCAN's, and its conduction-band bottom 0.04 eV below r²SCAN's, whose gap is 1.14 eV with the supercell's settings. Unless it is said below, a deep level stays put while those edges move, so its depth changes by that edge's shift.", "Only the nearest neighbours are listed, so longer bonds may be left out.", "The remaining notes are on the crystal's structure and ground state.", "A real form can lie above another if it is made at high pressure or temperature. DFT can also misrank two forms, as r²SCAN puts rutile above anatase, and hcp Co above bcc.", "The gap in r²SCAN is typically 20 to 30% too narrow, by our tests."], "caution": "Some of these results are doubtful; see the notes after them.", "structure": {"cell": {"a": 3.289, "c": 21.682}, "sites": [["Al", "2a", 0, 0, 0], ["Al", "2a", 0, 0, 0.1883], ["Al", "2b", "1/3", "2/3", 0.0846], ["Al", "2b", "1/3", "2/3", 0.3028], ["Al", "2b", "1/3", "2/3", 0.8946], ["C", "2a", 0, 0, 0.0985], ["C", "2a", 0, 0, 0.3455], ["C", "2b", "1/3", "2/3", 0.9817], ["N", "2b", "1/3", "2/3", 0.218]], "relaxed_in": "r²SCAN", "starting_structure": "a measured one from the Crystallography Open Database"}, "values": {"host_band_gap_eV": 1.63, "stable_charges": [1, 0], "further_charges_may_be_stable": true, "transition_levels": [{"charges": "+1/0", "above_valence_band_eV": 1.6, "below_conduction_band_eV": 0.02, "kind": "shallow donor"}], "formation_energy_with_fermi_level_at_valence_band_top_eV": {"+1": 1.7, "0": 3.3}, "formation_energy_with_fermi_level_in_mid_gap_eV": 2.51, "growth_for_these_energies": {"favours_the_defect": "most", "chemical_potentials_from_elements_at_0_K_eV": {"C": 0.0, "Al": -0.39}, "in_equilibrium_with": ["the phases into which the crystal would decompose, in its place", "elemental C", "solid AlN from the Materials Project"]}, "opposite_growth": {"chemical_potentials_from_elements_at_0_K_eV": {"C": -0.51, "Al": 0.0}, "in_equilibrium_with": ["the phases into which the crystal would decompose, in its place", "elemental Al", "solid AlN from the Materials Project"], "adds_to_formation_energy_eV": 0.9}}, "ground_state": {"method": "r²SCAN", "program": "our DFT code", "energy_above_hull_meV_per_atom": 55, "magnetic_order": "none"}, "notes_on_the_results": {"notes": ["The formation energies and levels are from single points in our DFT code with r²SCAN, at the same k-point, on the structures that VASP relaxed: the perfect cell's and the defect's at a charge of +1. The elements' energies are our DFT code's too, as the chemical potentials are. The structures, the spins, the orbitals that decide which states count and the band masses are VASP's. So are r²SCAN's own gap and band edges above.", "The level (+1/0) is shallow: no deeper state of its electron was found by a search that began in PBEsol, and a hydrogen-like model with a calculated band mass of 0.36 free-electron masses binds it by roughly 0.025 eV.", "At a charge of +1, it has 3 C at 1.50 to 1.53 Å, where Al had 4 C at 1.92 to 2.23 Å (of which 1 C is now 2.77 Å away), and lies 0.3 Å off the site.", "These energies put the crystal 55 meV per atom above its competing phases of other formulas, so it is taken as level with them, which narrows the chemical potentials' range or fixes them.", "At a charge of −1 the extra electrons spread widely from each of the search's usual starting structures that settled in PBEsol, whose conduction band lies too low. So four distorted starting structures were relaxed again at a k-point where that band lies 0.91 eV higher. None gave a settled structure with those electrons localised in the gap. A DX centre isn't ruled out.", "N₂ is taken as no richer than at 1000 K and 1 bar, and all else is at 0 K. No growth is in equilibrium with so unstable a crystal. Its own atoms' chemical potentials are on average 0.05 eV higher than those that are used, and one element's may be several times that, which would shift the formation energies, but not the levels.", "The remaining notes are on the crystal's structure and ground state.", "Another structure of this formula, one from the Materials Project in space group P6_3/mmc, lies 9 meV per atom below the crystal."]}, "run_times": {"this_property": ["Our DFT code, r²SCAN single point, 3 runs: from 10 s (18 atoms, 98 k-points) to 62 s (126 atoms, 1 k-point, charged cell) on 4 vCPUs, summing to 2.0 min.", "Our DFT code, HSE06 single point (18 atoms, 128 k-points): 36 s on 16 vCPUs (AMD EPYC).", "Our DFT code, r²SCAN single point with band energies (18 atoms, 162 k-points, bands at 4 k-points): 32 s on 4 vCPUs (Intel Xeon).", "Our DFT code, r²SCAN DFPT Γ-point phonons, permittivity and Born charges with their ground state (18 atoms, 128 k-points, further k-points of its own for the field's response): 39 s on 16 vCPUs (AMD EPYC).", "pydefect, finite-size charge corrections, 12 runs: 2 to 4 s each on 4 vCPUs, summing to 30 s.", "Its runs, timed or not, include those on the perfect crystal, and any on an element, but not those behind its hull of competing phases."]}}